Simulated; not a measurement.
{"material": "amorphous SiO₂/largely crystalline HfO₂ with an oxide layer of 50% Ge and 50% Lu", "family": "dipole layers between amorphous silica and largely crystalline hafnia", "design": {"dopant": "Ge", "codopant": "Lu", "share": 50}, "added_cations_1e14_per_cm2": {"Ge": 3.63, "Lu": 3.63}, "method": "Learned potentials made this structure. NEP89 quenched the two films, and PET-MAD relaxed them, and then, with every mass set to 25 u, melted the middle of the stack at 5000 K, held it at 3200 K for 4.5 ps, cooled it to 1400 K in 9 ps and then to 100 K, and relaxed it. r²SCAN at 500 eV (PAW, Γ point, dipole correction) then relaxed it for up to 12 steps, towards 0.12 eV/Å. Atoms tagged 0 stayed where the potentials put them, and those tagged 2 moved as one body. The undoped stacks' and crystalline oxides' values were calculated beforehand in the DFT code, with the same PAW files. A threshold shift is the vacuum step of a blank, which is the same stack with a layer of HfO₂, less this stack's.", "check_against_measurements": "This method missed its check: for six elements, differences between mean shifts were 0.32 V off, where 0.25 was allowed and predicting no change gives 0.44. That supports a large change's direction, and not its size. The other quantities are unchecked. No measured shift was compared for Ge. No measured shift was compared for Lu.", "limits": "There is no silicon channel, gate metal or fixed charge, and the layer was put at the interface by hand. The potentials have no explicit long-range electrostatics. PET-MAD's energies favour large dipoles more than r²SCAN's do, so it probably exaggerates differences between layers. The slab's free faces can set its gap. The melt's height is fixed by an assumed volume for each oxide, which the added thickness mostly repeats.", "note": "This is one small glass. Its step scatters from glass to glass by 0.6 to 1.2 V, depending on the layer, so only the mean of many is a prediction. A state's shares are as the DFT code divides it among the atoms, and another division would give other shares.", "zero_of_the_shifts": "The blank only adds HfO₂ to HfO₂, which should shift nothing, yet its vacuum step lies 0.26 ± 0.05 V from that of the stack with no layer, for an unknown cause. So the zero of these shifts is unsure by about that much, and those from the blank were mostly more negative than the measured ones. This layer's mean shift is negative from the blank and positive from the stack with no layer, so the calculation doesn't show which way it moves a threshold.", "threshold_shift_of_all_cells_V": {"mean": -0.124, "standard_error": 0.075, "cells": 124, "mean_from_the_stack_with_no_layer": 0.142}, "r2SCAN": {"vacuum_step_hafnia_less_silica_eV": -2.452, "slab_gap_eV": 4.099, "highest_filled_state_shares": {"O": 0.9, "Si": 0.03, "Hf": 0.0, "Ge": 0.0, "Lu": 0.07}, "lowest_empty_state_shares": {"O": 0.39, "Si": 0.0, "Hf": 0.61, "Ge": 0.0, "Lu": 0.0}, "threshold_shift_V": 0.675, "largest_force_left_eV_per_angstrom": 0.108, "dopants": {"Ge": {"effective_coordination_number": 4.2, "oxygen_bond_angstrom": 1.785, "share_of_its_oxygens_on_Si": 0.33, "share_of_its_oxygens_on_Hf": 0.4}, "Lu": {"effective_coordination_number": 5.1, "oxygen_bond_angstrom": 2.214, "share_of_its_oxygens_on_Si": 0.47, "share_of_its_oxygens_on_Hf": 0.53}}, "Si_O_Si_bridges": 40, "oxygens_on_one_Si": 16, "O_O_bonds": 0}, "structure_from_the_learned_potentials": {"cell_angstrom": [10.5, 10.5, 30.0], "elements": "O O Si O Si Si Si O O O O Si O O O O O O O Si O Si O Si O Si Si O O Si O Si O O O O O Si O O Si O Si Si O O Si O O O O Si Si O O O Si O Si O O O O O O O O Si O Si Si O O O O O Hf O O Hf Hf Hf O O Hf O O O O O Hf O O Hf Hf Hf Hf O O O O O Hf O Hf O O O Hf O O O O O O O Hf Hf Hf Hf Hf O Hf Hf O O O O O O Hf O O Hf O O O Hf O O Hf O O O Ge O O Ge O O O O O O O Lu Lu Lu O O O Ge Ge O O Lu", "tags": "1010111001001001011010101001001001000011101110100000010011100111011000101121211111112112222112121211112112212112222211111121211111112111122111111111111111111111111111", "positions_angstrom": [[3.464, 1.254, 10.298], [4.858, 1.587, 7.94], [5.09, 7.001, 9.794], [4.294, 5.002, 7.019], [1.446, 4.028, 12.528], [2.325, 1.569, 11.428], [9.533, 7.483, 17.078], [9.667, 4.363, 6.423], [8.791, 8.791, 8.566], [1.204, 9.024, 13.756], [9.619, 6.216, 8.086], [8.195, 3.984, 7.044], [4.677, 6.054, 11.038], [8.882, 0.385, 5.472], [7.023, 5.058, 6.688], [9.708, 2.756, 10.643], [2.601, 3.229, 6.207], [4.359, 9.399, 12.52], [7.171, 3.205, 11.14], [2.325, 1.642, 6.308], [2.091, 3.162, 11.322], [7.65, 1.052, 6.318], [0.932, 0.813, 11.067], [9.894, 7.629, 8.823], [6.109, 7.457, 12.879], [5.708, 5.776, 7.276], [1.197, 8.036, 6.547], [7.566, 2.374, 16.908], [0.794, 8.129, 8.145], [0.125, 5.529, 6.993], [5.781, 8.33, 10.468], [8.999, 10.402, 8.572], [2.305, 1.253, 7.911], [0.888, 5.415, 11.866], [0.942, 1.291, 5.565], [7.701, 0.554, 7.87], [5.988, 5.991, 8.863], [3.509, 1.893, 8.818], [2.379, 0.63, 15.568], [9.474, 6.862, 12.942], [4.972, 6.241, 12.614], [0.524, 9.231, 5.694], [5.788, 8.879, 12.026], [9.881, 1.234, 11.137], [1.352, 10.432, 18.211], [8.339, 3.732, 8.641], [10.413, 10.249, 17.373], [3.242, 3.494, 8.827], [4.696, 9.592, 7.384], [5.389, 7.23, 6.614], [7.774, 2.646, 6.265], [4.857, 0.524, 6.683], [4.173, 8.086, 7.292], [8.852, 5.186, 10.936], [3.883, 7.493, 8.785], [3.593, 0.827, 5.699], [8.436, 3.723, 10.294], [7.764, 5.213, 16.698], [9.995, 6.177, 11.521], [1.544, 5.079, 7.653], [6.196, 0.616, 5.784], [8.923, 9.212, 14.096], [2.753, 4.208, 13.536], [10.154, 7.356, 10.408], [0.556, 6.672, 5.926], [9.083, 0.298, 10.105], [0.335, 3.209, 13.324], [10.387, 0.167, 6.052], [2.803, 8.039, 6.431], [2.924, 4.26, 7.422], [8.158, 10.436, 13.374], [10.269, 0.291, 7.662], [4.889, 2.872, 21.368], [8.372, 1.144, 21.636], [5.998, 4.58, 22.704], [4.692, 2.187, 17.402], [1.723, 6.326, 23.681], [4.994, 6.368, 21.1], [4.004, 1.075, 19.692], [9.692, 6.309, 20.23], [4.974, 3.168, 19.148], [3.023, 9.928, 13.981], [2.698, 1.12, 12.932], [8.389, 7.937, 21.734], [9.408, 1.078, 23.459], [0.497, 4.811, 20.015], [2.428, 6.158, 17.849], [5.996, 1.079, 22.712], [8.194, 2.827, 23.806], [3.052, 8.078, 23.643], [6.886, 6.332, 22.086], [6.246, 7.238, 15.914], [5.368, 5.044, 18.385], [1.723, 9.823, 23.685], [3.976, 8.034, 21.908], [6.886, 2.829, 22.087], [3.825, 6.358, 19.07], [8.192, 6.322, 23.802], [9.571, 2.624, 19.446], [3.313, 8.336, 19.898], [3.796, 9.908, 17.622], [6.244, 10.318, 17.401], [9.41, 4.578, 23.446], [10.178, 3.626, 16.323], [2.821, 1.221, 17.407], [3.048, 1.076, 23.632], [10.471, 2.82, 22.743], [6.935, 10.122, 20.058], [6.886, 9.83, 22.09], [8.472, 4.686, 21.697], [2.622, 6.346, 21.874], [8.191, 9.824, 23.812], [10.47, 6.325, 22.746], [10.47, 9.824, 22.754], [5.995, 8.079, 22.713], [0.683, 4.573, 24.519], [3.973, 4.66, 21.891], [3.987, 1.099, 21.84], [5.067, 9.802, 19.186], [0.825, 2.723, 20.314], [6.075, 1.29, 15.989], [3.557, 6.727, 13.186], [9.408, 8.078, 23.455], [6.884, 6.456, 17.988], [3.05, 4.58, 23.631], [0.093, 8.688, 16.925], [3.828, 5.433, 15.618], [2.534, 9.77, 21.84], [8.035, 4.041, 14.455], [2.392, 3.137, 16.125], [5.081, 8.79, 16.336], [4.909, 9.802, 21.349], [0.682, 1.078, 24.528], [8.269, 1.206, 19.488], [9.319, 7.079, 15.489], [9.318, 10.362, 18.541], [7.611, 6.254, 19.9], [1.722, 2.825, 23.679], [0.682, 8.072, 24.526], [4.965, 10.31, 15.048], [1.412, 9.519, 20.072], [1.834, 2.676, 18.599], [3.519, 4.463, 19.91], [2.443, 2.828, 21.806], [2.843, 6.655, 14.777], [5.8, 5.058, 13.327], [8.157, 7.958, 17.724], [10.377, 7.919, 14.172], [6.786, 2.65, 19.901], [5.05, 2.781, 14.766], [5.286, 7.793, 18.354], [7.321, 1.068, 14.294], [1.122, 6.561, 14.795], [0.26, 7.985, 20.243], [10.178, 0.762, 16.191], [0.751, 2.101, 15.016], [6.694, 3.088, 13.155], [7.498, 6.265, 14.485], [3.391, 8.228, 15.382], [10.015, 6.268, 18.088], [7.033, 9.868, 12.316], [8.453, 3.69, 16.156], [3.615, 3.794, 15.01], [9.212, 0.92, 12.591], [0.794, 0.784, 20.686], [1.023, 4.619, 17.751]]}, "structure_after_r2SCAN": {"cell_angstrom": [10.5, 10.5, 30.0], "elements": "O O Si O Si Si Si O O O O Si O O O O O O O Si O Si O Si O Si Si O O Si O Si O O O O O Si O O Si O Si Si O O Si O O O O Si Si O O O Si O Si O O O O O O O O Si O Si Si O O O O O Hf O O Hf Hf Hf O O Hf O O O O O Hf O O Hf Hf Hf Hf O O O O O Hf O Hf O O O Hf O O O O O O O Hf Hf Hf Hf Hf O Hf Hf O O O O O O Hf O O Hf O O O Hf O O Hf O O O Ge O O Ge O O O O O O O Lu Lu Lu O O O Ge Ge O O Lu", "tags": "1010111001001001011010101001001001000011101110100000010011100111011000101121211111112112222112121211112112212112222211111121211111112111122111111111111111111111111111", "positions_angstrom": [[3.458, 1.269, 10.307], [4.858, 1.587, 7.94], [5.088, 7.006, 9.774], [4.294, 5.002, 7.019], [1.385, 4.08, 12.415], [2.259, 1.588, 11.367], [9.395, 7.537, 16.966], [9.667, 4.363, 6.423], [8.791, 8.791, 8.566], [1.122, 9.006, 13.645], [9.619, 6.216, 8.086], [8.195, 3.984, 7.044], [4.624, 6.072, 11.004], [8.882, 0.385, 5.472], [7.023, 5.058, 6.688], [9.679, 2.758, 10.633], [2.601, 3.229, 6.207], [4.312, 9.442, 12.444], [7.133, 3.208, 11.078], [2.325, 1.642, 6.308], [1.986, 3.169, 11.223], [7.65, 1.052, 6.318], [0.89, 0.797, 11.009], [9.894, 7.629, 8.823], [6.035, 7.481, 12.851], [5.708, 5.776, 7.276], [1.197, 8.036, 6.547], [7.516, 2.303, 16.945], [0.794, 8.129, 8.145], [0.125, 5.529, 6.993], [5.787, 8.332, 10.44], [8.999, 10.402, 8.572], [2.305, 1.253, 7.911], [0.869, 5.484, 11.778], [0.942, 1.291, 5.565], [7.701, 0.554, 7.87], [5.988, 5.991, 8.863], [3.509, 1.893, 8.818], [2.255, 0.644, 15.436], [9.39, 6.849, 12.895], [4.9, 6.263, 12.573], [0.524, 9.231, 5.694], [5.748, 8.903, 11.982], [9.846, 1.236, 11.113], [1.21, 10.512, 18.015], [8.339, 3.732, 8.641], [10.272, 10.301, 17.19], [3.242, 3.494, 8.827], [4.696, 9.592, 7.384], [5.389, 7.23, 6.614], [7.774, 2.646, 6.265], [4.857, 0.524, 6.683], [4.173, 8.086, 7.292], [8.815, 5.19, 10.908], [3.883, 7.493, 8.785], [3.593, 0.827, 5.699], [8.419, 3.727, 10.271], [7.646, 5.161, 16.688], [9.945, 6.195, 11.478], [1.544, 5.079, 7.653], [6.196, 0.616, 5.784], [8.87, 9.216, 14.059], [2.713, 4.241, 13.387], [10.116, 7.395, 10.409], [0.556, 6.672, 5.926], [9.032, 0.296, 10.109], [0.244, 3.326, 13.225], [10.387, 0.167, 6.052], [2.803, 8.039, 6.431], [2.924, 4.26, 7.422], [8.126, 10.45, 13.339], [10.269, 0.291, 7.662], [4.679, 3.0, 21.149], [8.162, 1.303, 21.439], [5.803, 4.71, 22.474], [4.582, 2.271, 17.239], [1.528, 6.456, 23.451], [4.787, 6.492, 20.886], [3.795, 1.172, 19.479], [9.506, 6.394, 20.084], [4.766, 3.307, 18.957], [2.917, 9.939, 13.878], [2.59, 1.172, 12.892], [8.2, 8.069, 21.508], [9.213, 1.207, 23.229], [0.309, 4.887, 19.87], [2.262, 6.279, 17.618], [5.801, 1.209, 22.481], [7.999, 2.957, 23.575], [2.858, 8.208, 23.412], [6.691, 6.462, 21.856], [6.176, 7.252, 15.787], [5.176, 5.164, 18.207], [1.528, 9.953, 23.454], [3.785, 8.16, 21.695], [6.691, 2.958, 21.856], [3.633, 6.486, 18.864], [7.997, 6.452, 23.571], [9.348, 2.679, 19.24], [3.127, 8.455, 19.678], [3.7, 10.022, 17.411], [6.153, 10.385, 17.26], [9.215, 4.708, 23.216], [10.077, 3.616, 16.221], [2.683, 1.306, 17.265], [2.854, 1.206, 23.402], [10.276, 2.95, 22.512], [6.749, 10.326, 19.842], [6.691, 9.96, 21.859], [8.315, 4.822, 21.466], [2.419, 6.477, 21.653], [7.996, 9.954, 23.582], [10.276, 6.455, 22.515], [10.275, 9.953, 22.524], [5.8, 8.209, 22.483], [0.488, 4.703, 24.289], [3.77, 4.785, 21.669], [3.792, 1.222, 21.617], [4.887, 9.907, 19.001], [0.584, 2.798, 20.146], [5.943, 1.32, 15.847], [3.49, 6.763, 13.143], [9.213, 8.208, 23.224], [6.727, 6.508, 17.826], [2.856, 4.709, 23.401], [-0.037, 8.732, 16.777], [3.75, 5.432, 15.526], [2.355, 9.874, 21.627], [7.882, 3.974, 14.445], [2.269, 3.16, 15.967], [5.018, 8.826, 16.191], [4.724, 9.919, 21.136], [0.488, 1.208, 24.298], [7.976, 1.367, 18.98], [9.208, 7.062, 15.405], [9.196, 10.443, 18.376], [7.389, 6.36, 19.752], [1.527, 2.955, 23.449], [0.487, 8.202, 24.296], [4.886, 10.354, 14.914], [1.215, 9.614, 19.876], [1.655, 2.755, 18.455], [3.291, 4.608, 19.69], [2.253, 2.963, 21.59], [2.754, 6.674, 14.724], [5.739, 5.064, 13.252], [8.021, 8.018, 17.604], [10.295, 7.915, 14.111], [6.576, 2.836, 19.689], [4.932, 2.786, 14.636], [5.138, 7.893, 18.174], [7.268, 1.083, 14.242], [1.036, 6.576, 14.736], [0.102, 8.058, 20.088], [10.01, 0.778, 15.983], [0.642, 2.1, 14.835], [6.578, 3.067, 13.052], [7.426, 6.241, 14.368], [3.31, 8.257, 15.303], [9.87, 6.328, 17.974], [6.996, 9.888, 12.288], [8.354, 3.664, 16.13], [3.509, 3.815, 14.88], [9.21, 0.929, 12.591], [0.657, 0.881, 20.513], [0.885, 4.699, 17.619]]}, "run_times": ["melt and quench of 2 cells with the learned potential PET-MAD, 64 runs (166 atoms): 2,081 to 5,269 s each on 4 vCPUs (AMD EPYC, Intel Xeon).", "r²SCAN relaxation, 128 runs (166 atoms): 111 to 739 s each on 16 vCPUs (AMD EPYC, Intel Xeon).", "HSE06 single point, 4 runs (166 atoms): 415 to 2,049 s each on 16 vCPUs (AMD EPYC, Intel Xeon)."]}